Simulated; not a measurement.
{"formula": "WMo", "space_group": "Cmmm", "property": "shifts of the vibrations at Γ with pressure", "method": {"name": "harmonic modes at Γ, from force constants by perturbation theory in r²SCAN, in cells with 2% less and more volume, with the shape and atoms relaxed", "program": "The DFT code, with our own scripts for the modes and their slopes", "known_error": "In our only test on a metal, Sb, the slope was nearly twice the measured one, while in 14 insulators without moments, half of 62 measured slopes, all under 10 cm⁻¹ per GPa, were met within 0.4."}, "notes": ["A Grüneisen parameter is −d ln ν/d ln V, and a slope is that times the frequency over the bulk modulus, both at zero pressure and 0 K.", "In our tests, two codes' Grüneisen parameters differed by up to 0.15 for lines above 170 cm⁻¹, and mostly by up to 0.4 for those from 90 to 150, and none under 90 was compared. For a line near 90 cm⁻¹ that pressure softens fast, they were −5.9 and −4.4.", "In our tests on 20 non-magnetic metals in r²SCAN, 1.5 times the k-points along each axis changed the highest line's Grüneisen parameter by 3% or less in 18, and by 10 and 14% in the other two.", "The k-points can move a metal's low modes far: in our tests a denser mesh raised one by half in one metal, and made a large imaginary one real in another.", "The values leave out spin–orbit coupling."], "caution": "Some of these results are doubtful; see the notes after them.", "values": {"highest_mode_slope_cm-1_per_GPa": 1.9, "highest_mode_gruneisen_parameter": 2.28, "least_gruneisen_parameter_of_modes_from_50_cm-1": 0.95, "modes": [{"frequency_cm-1": 152, "symmetry": "B3u", "allowed_in": "infrared", "gruneisen_parameter": 2.3, "slope_cm-1_per_GPa": 1.2, "kinetic_energy_and_motion": "Mo 66%, W 34%"}, {"frequency_cm-1": 181, "symmetry": "B2u", "allowed_in": "infrared", "gruneisen_parameter": 0.95, "slope_cm-1_per_GPa": 0.6, "kinetic_energy_and_motion": "Mo 66%, W 34%"}, {"frequency_cm-1": 252, "symmetry": "B1u", "allowed_in": "infrared", "gruneisen_parameter": 2.28, "slope_cm-1_per_GPa": 1.9, "kinetic_energy_and_motion": "Mo 66%, W 34%"}], "bulk_modulus_GPa": 297, "percent_change_of_axes_for_1_percent_of_volume": {"a": 0.33, "b": 0.33, "c": 0.34}}, "structure": {"cell": {"a": 3.159, "b": 4.471, "c": 4.468}, "sites": [["W", "2a", 0, 0, 0], ["Mo", "2c", 0.5, 0, 0.5]], "relaxed_in": "r²SCAN", "starting_structure": "a calculated one from the Materials Project"}, "ground_state": {"method": "r²SCAN", "program": "dft", "energy_above_hull_meV_per_atom": 7, "magnetic_order": "none"}, "notes_on_the_results": {"notes": ["In frozen waves, with the same functional and other k-points, the mode nearest to the one at 152 cm⁻¹ lies at 140, so that frequency is doubtful.", "If it's really a metal, free electrons largely hide the infrared lines.", "A separate calculation of its harmonic spectrum, by frozen waves, found no imaginary mode at its own wavevectors.", "The remaining notes are on the crystal's structure and ground state.", "The crystal lies 7 meV per atom above another structure of this formula, one from OQMD in space group Pm-3m."]}, "run_times": {"this_property": ["r²SCAN relaxation in a fixed cell, 6 runs (2 atoms, 6,912 k-points, 1 step): 6 to 9 s each on 16 vCPUs, summing to 45 s.", "r²SCAN DFPT Γ-point phonons with their ground state, 3 runs (2 atoms, 6,912 k-points): 88 s to 2.3 min each on 16 vCPUs, summing to 5.6 min.", "Together these used 1.7 vCPU-hours."]}}